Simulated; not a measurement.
{"formula": "Sr3Al2P4", "space_group": "C2/c", "property": "band gap", "method": {"name": "HSE06, without phonons or spin–orbit coupling, but for the values that name the coupling", "program": "dft", "known_error": "In our tests on 150 semiconductors to which it gave 1 to 4 eV, HSE06 missed the measured gap by 0.3 eV on average, and was up to about 1 eV too narrow in ionic ones."}, "caution": "The crystal's structure or ground state is in some doubt; see the notes after the results.", "values": {"band_gap_eV": 1.97, "gap_type": "direct", "valence_top_at": "Γ", "conduction_bottom_at": "Γ", "least_direct_gap_eV": 1.97, "band_gap_with_spin_orbit_eV": 1.97}, "structure": {"cell": {"a": 13.198, "b": 10.184, "c": 6.682, "beta": 91.23}, "sites": [["Sr", "4e", 0, 0.0983, 0.25], ["Sr", "8f", 0.1225, 0.3692, 0.5427], ["Al", "8f", 0.2051, 0.1231, 0.9197], ["P", "8f", 0.1186, 0.3224, 0.0238], ["P", "8f", 0.1609, 0.0789, 0.579]], "relaxed_in": "r²SCAN", "starting_structure": "a calculated one from the Materials Project"}, "ground_state": {"method": "r²SCAN", "program": "dft", "energy_above_hull_meV_per_atom": 0, "band_gap_eV": 1.63, "magnetic_order": "none"}, "notes_on_the_results": {"notes": ["Spin–orbit coupling doesn't change the gap in r²SCAN on this structure, and so is taken not to change HSE06's.", "The remaining notes are on the crystal's structure and ground state.", "Learned potentials relaxed some other structures of this formula and put them higher, and DFT didn't calculate them, so one may still be lower."]}, "run_times": {"this_property": ["HSE06 single point (18 atoms, 36 k-points): 57 s on 32 vCPUs (Intel Xeon).", "r²SCAN+SOC single point with band energies (18 atoms, 24 k-points, with a search for the band edges): 4.7 min on 16 vCPUs (AMD EPYC).", "Together these used 1.8 vCPU-hours.", "Of these, the runs added for a study of the band edges with spin–orbit coupling used 75 vCPU-minutes."]}}